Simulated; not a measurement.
{"formula": "CaTaNbO6", "space_group": "P-31c", "property": "Bader charges", "method": {"name": "r²SCAN, with Bader's analysis of the density", "program": "our DFT code", "known_error": "In our tests on over 100 crystals, our DFT code's and VASP's mean charges of an element differed by 0.01 e in the median, and by about 0.3 e at most, in perchlorates, where our DFT code's match a calculation with all the electrons."}, "notes": ["A Bader charge is not an oxidation state: in a salt it's usually smaller, and in an alloy it also counts how the atoms share the space.", "Our own script averages the atoms' charges, and gives any maximum of the density on a bond between two like atoms of a non-metal or metalloid to those atoms.", "The values leave out spin–orbit coupling.", "The remaining notes are on the crystal's structure and ground state.", "In a wide-gap oxide of Ti, V, Nb, Ta, Mo or W, the gap in r²SCAN is typically 0 to 15% below the measured edge of absorption, by our tests."], "values": {"mean_charges_e": {"Ca": 1.68, "Ta": 3.0, "Nb": 2.87, "O": -1.26}, "mean_basin_volumes_Å3": {"Ca": 12.4, "Ta": 9.0, "Nb": 8.9, "O": 14.9}}, "structure": {"cell": {"a": 5.276, "c": 9.912}, "sites": [["Ca", "2b", 0, 0, 0], ["Ta", "2c", "1/3", "2/3", 0.25], ["Nb", "2d", "2/3", "1/3", 0.25], ["O", "12i", 0.0004, 0.3699, 0.1415]], "relaxed_in": "r²SCAN", "starting_structure": "a calculated one from the Alexandria database"}, "ground_state": {"method": "r²SCAN", "program": "our DFT code", "energy_above_hull_meV_per_atom": 47, "magnetic_order": "none"}, "run_times": {"this_property": ["Our DFT code, r²SCAN single point with Bader charges (18 atoms, 196 k-points): 23 s on 4 vCPUs (AMD EPYC)."]}}